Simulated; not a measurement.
{"formula": "Pt3CuAg2", "space_group": "P-3m1", "property": "surface energy and work function", "of": {"face": "(1 0 -1 1)", "terminations": ["Ag, with Pt at 0.38 Å and Ag at 0.75 Å beneath it as cut", "Pt, with Cu at 0.43 Å beneath it as cut"]}, "method": {"name": "r²SCAN on a slab", "program": "dft", "known_error": "In our r²SCAN tests, work functions were 0.2 eV too low on average and up to 0.7 (37 faces of 16 crystals), and five elements' mean surface energies within 21% of measurement; compounds' are untested."}, "notes": ["The surface stress is rough: in our test on one face of a metal, it went from 0.8 to 1.9 N/m with the mesh and the thickness.", "The slab's two sides differ, so its energy and stress are their means, and any pair of numbers is in the order of the terminations.", "The slab is bare and stoichiometric. A learned potential (PET-OMat) chose its cut and starting positions, from which r²SCAN relaxed it, with its middle held. A reconstruction may have been missed, and no other thickness was tried.", "The values leave out spin–orbit coupling."], "values": {"mean_surface_energy_J_per_m2": 1.56, "work_function_eV": [4.78, 5.11], "mean_tensile_surface_stress_averaged_over_directions_N_per_m": 2.0, "outer_atoms_move_out_from_slab_middle_A": [{"Ag": 0.07}, {"Pt": -0.2}]}, "structure": {"cell": {"a": 2.773, "c": 13.713}, "sites": [["Pt", "1a", 0, 0, 0], ["Pt", "2d", "1/3", "2/3", 0.3488], ["Cu", "1b", 0, 0, 0.5], ["Ag", "2d", "1/3", "2/3", 0.8259]], "relaxed_in": "r²SCAN", "starting_structure": "a calculated one from the Open Quantum Materials Database", "slab": {"atoms": 30, "thickness_A": 11.8, "surface_cell": {"a": 2.77, "b": 13.99, "gamma": 84.3}}}, "ground_state": {"method": "r²SCAN", "program": "dft", "energy_above_hull_meV_per_atom": 4, "magnetic_order": "none"}, "notes_on_the_results": {"notes": ["The cut breaks 15.5 Pt–Pt (2.77 Å), 13.0 Pt–Ag (2.88 Å), 10.4 Ag–Ag (2.77 Å), 5.2 Cu–Cu (2.77 Å) and 5.2 Pt–Cu (2.62 Å) bonds per nm², for the two new faces together.", "Another cut of this face gives 1.52 J/m².", "Another cut of this face gives 1.53 J/m²."]}, "run_times": {"this_property": ["The learned potential PET-OMat, first guess at the structure, which DFT may not use (6 atoms): 8 s on 4 vCPUs (AMD EPYC).", "The learned potential PET-OMat, screening and relaxations of candidate slabs, 3 runs (at most 112 atoms): from 36 s (1 face) to 2.5 min (14 faces) on 16 vCPUs, summing to 4.0 min.", "r²SCAN relaxation in a fixed cell, 2 runs (6 atoms, 169 k-points, cell with vacuum, 4 steps): 11 to 13 s each on 4 vCPUs (Intel Xeon).", "r²SCAN relaxation in a fixed cell, 4 runs (cell with vacuum, 4 steps): from 30 s (30 atoms, 39 k-points) to 5.3 min (60 atoms, 26 k-points) on 16 vCPUs (Intel Xeon), summing to 11 min.", "r²SCAN single point, 5 runs (6 atoms): from 14 s (400 k-points, cell with vacuum) to 91 s (2,240 k-points) on 4 vCPUs (Intel Xeon), summing to 3.8 min.", "r²SCAN single point, 5 runs: from 50 s (30 atoms, 80 k-points, cell with vacuum) to 2.4 min (60 atoms, 40 k-points, cell with vacuum) on 16 vCPUs (Intel Xeon), summing to 7.9 min.", "Together these used 6.3 vCPU-hours.", "These runs were for 6 cuts of its faces together."]}}